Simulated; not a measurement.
{"formula": "AgSn2TeSe2", "space_group": "Cmc2_1", "property": "orbital make-up of the electronic states", "method": {"name": "r²SCAN+rVV10, with Löwdin's projections of the states", "program": "our DFT code", "known_error": "In our tests on 61 crystals, our DFT code and VASP agreed within 0.05 eV on a centre and 1 point on a share nine times in ten, but another choice of orbitals often changes a share by 10 to 60% of itself, and typically moves a centre by 0.1 eV, or by 0.3 for an early metal's d and 0.7 for a metal's p."}, "notes": ["Our DFT code projects the states on free atoms' orbitals, made orthogonal by Löwdin's method, and our own script averages over energy, so counts and shares are approximate.", "A shell's centre is the mean energy of the middle 80% of its filled states, over all its element's atoms, and its marks are the means around their 10% and 90% points. Its count includes its share of the bonds, so a formally empty shell has one too.", "Energies are from the Fermi level, and states are counted down to −12 eV, or −17 for Sn 5s, Sn 5p, Te 5s, Te 5p and Se 4p. A shell may have gaps between its marks, so its centre is a mean and needn't be a level. Weight in a distant band can pull a mark far out, and the centre too.", "Densities of states are of both spins, and are converged to about 5%, except beside narrow peaks and in dips. Those at the Fermi level are averaged over about 0.1 eV, so beside a steep edge they take in its tail.", "The rest of the states lies in shells that aren't named, such as most elements' outer s, or in no orbital, as between the atoms. Most metals' empty p shells aren't projected on, so their neighbours' counts and shares take in part of that weight.", "These states are calculated without spin–orbit coupling, which would split Se 4p, Sn 5p and Te 5p."], "values": {"filled_shells": {"Ag 4d": {"electrons_per_atom": 9.9, "centre_eV": -3.75, "lower_mark_eV": -4.5, "upper_mark_eV": -2.2}, "Sn 5s": {"electrons_per_atom": 1.7, "centre_eV": -6.15, "lower_mark_eV": -9.9, "upper_mark_eV": -1.0}, "Sn 5p": {"electrons_per_atom": 2.0, "centre_eV": null, "lower_mark_eV": null, "upper_mark_eV": -0.9}, "Te 5s": {"electrons_per_atom": 1.8, "centre_eV": -11.15, "lower_mark_eV": -11.7, "upper_mark_eV": -6.8}, "Te 5p": {"electrons_per_atom": 4.4, "centre_eV": -2.56, "lower_mark_eV": -5.6, "upper_mark_eV": -0.6}, "Se 4p": {"electrons_per_atom": 4.5, "centre_eV": -2.91, "lower_mark_eV": -6.0, "upper_mark_eV": -0.9}}, "states_at_the_fermi_level_per_eV_per_atom": 0.41, "mean_states_per_eV_per_atom_in_ranges_from_the_fermi_level": {"−1.5 to 0 eV": 0.65, "−0.3 to 0 eV": 0.44, "0 to 0.3 eV": 0.33, "0 to 1.5 eV": 0.11}, "shares_at_the_fermi_level_percent": {"Se 4p": 31, "Te 5p": 23, "Sn 5s": 20, "Sn 5p": 17, "Ag 4d": 3, "Te 5s": 1, "the rest": 4}, "states_at_the_fermi_level_per_eV_per_atom_of_its_element": {"Ag 4d": 0.077, "Sn 5s": 0.24, "Sn 5p": 0.21, "Te 5s": 0.017, "Te 5p": 0.57, "Se 4p": 0.39}}, "structure": {"cell": {"a": 12.301, "b": 6.985, "c": 7.888}, "sites": [["Ag", "4a", 0, 0.2119, 0], ["Sn", "8b", 0.1623, 0.2895, 0.4591], ["Te", "4a", 0, 0.4285, 0.7066], ["Se", "8b", 0.1749, 0.0454, 0.128]], "relaxed_in": "r²SCAN+rVV10", "starting_structure": "a calculated one from the Alexandria database"}, "ground_state": {"method": "r²SCAN+rVV10", "program": "our DFT code", "energy_above_hull_meV_per_atom": 116, "magnetic_order": "none"}, "notes_on_the_results": {"notes": ["Part of Sn 5p lies far down, among the s bands, which pull its lower mark down to −12.0 eV, and can pull its centre too, which comes out at −3.86 eV, so neither is given as a value.", "Within 1.5 eV of the Fermi level the density of states, per eV and atom and averaged over about 0.1 eV, is highest (1.02) at −1.15 eV. It stays above half of that from −1.78 to −0.48 eV, which reaches beyond those 1.5 eV. Unaveraged, it is under 0.002, as in a gap or a very light band, from about +0.88 to +1.43 eV."]}, "run_times": {"this_property": ["Our DFT code, r²SCAN+rVV10 single point with density of states (12 atoms, 180 k-points, 1,089-point k-mesh for the density of states): 84 s on 16 vCPUs (AMD EPYC)."]}}